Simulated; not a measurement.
{"formula": "Bi4GeTe7", "space_group": "P-3m1", "property": "relaxed structure and formation energy", "method": {"name": "r²SCAN+rVV10", "program": "dft", "known_error": "On layered crystals in our tests, it missed measured formation enthalpies by 0.08 eV per atom and volumes by 1.9% on average. Its competing phases and elements may have used one too. Put on one zero, their energies agreed within 0.13 meV per atom in nine of ten, but about one magnetic run in fifty ended in another state."}, "notes": ["A learned potential took the relaxation's first steps, and DFT finished it. No distortion of lower symmetry was looked for, except any that an order of spins or orbitals brings, so the crystal may be unstable against one.", "The hull is built from a list of measured and predicted phases of these elements, in the same method. Most of those were relaxed by a learned potential and then loosely by DFT, which in a few left the potential's cell as it was.", "Without spin–orbit coupling, which lowers free atoms of Tl, Pb, Bi and Po, the cohesive energy is too high.", "A label such as Bi1 counts that element's sites, in the structure's order.", "The formation energy is relative to rhombohedral Bi, diamond Ge and trigonal Te.", "Our list of phases has no other structure of this formula, so none was compared.", "Without spin–orbit coupling, the gap in r²SCAN+rVV10 of a compound of Pb, Bi or Po can be far wider than the real one, as it is in PbTe and Bi₂Te₃.", "With spin–orbit coupling a gap in r²SCAN+rVV10 is usually too narrow, so it needn't be nearer the real one than the gap without."], "values": {"formation_energy_eV_per_atom": -0.227, "energy_above_hull_meV_per_atom": 11, "cohesive_energy_eV_per_atom": 2.87, "band_gap_eV": 0.79, "gap_is_direct": true, "least_direct_gap_eV": 0.79, "density_g_per_cm3": 7.44, "volume_Å3_per_atom": 33.51, "magnetic_order": "none", "formation_energy_with_spin_orbit_eV_per_atom": -0.16, "band_gap_with_spin_orbit_eV": 0.0, "states_at_fermi_level_with_spin_orbit_per_eV_per_atom": null, "dimensions_of_bonding": 2, "is_polar": false, "nearest_neighbours_Å": {"Ge–Te": 3.0, "Bi–Te": 3.05}, "neighbours": {"Bi1 and Bi2": "6 Te at 3.05 to 3.27 Å [BiTe₆ octahedron, angles 84 to 92°]", "Ge": "6 Te at 3.00 Å [GeTe₆ octahedron, angles 87 to 93°]", "Te1": "6 Bi at 3.25 Å", "Te2 and Te3": "3 Bi at 3.05 Å", "Te4": "3 Ge at 3.00 Å and 3 Bi at 3.27 Å"}, "lowest_mixture_of_other_formulas": [{"formula": "Bi2Te3", "space_group": "R-3m", "share_of_atoms": 0.694, "formation_energy_eV_per_atom": -0.268, "structure_is_from": "the Materials Project"}, {"formula": "BiGeTe3", "space_group": "P-31m", "share_of_atoms": 0.278, "formation_energy_eV_per_atom": -0.189, "structure_is_by_analogy": true}, {"formula": "Ge", "share_of_atoms": 0.028}], "energy_above_that_mixture_meV_per_atom": 11}, "measured": ["Measured: band gap 0.22 eV (0 K).", "Measured: band gap 0.22 eV (0 K, intrinsic conductivity against temperature).", "Measured: band gap 0.21 eV (electrical resistivity).", "Measured: band gap 0.17 eV (layered, alternating Bi2Te3 quintuple and GeBi2Te4 septuple layers, PbBi4Te7 type, single crystal, 23 K, ARPES).", "Measured: density 7.61 g/cm³ (hexagonal).", "Measured: density 7.638 g/cm³ (trigonal, calculated from X-ray cell).", "Measured: formation enthalpy -231.7 kJ/mol (powder, 298 K, EMF of concentration cells).", "Measured: formation enthalpy -191 kJ/mol.", "Measured: formation enthalpy -0.165 eV/atom."], "structure": {"cell": {"a": 4.359, "c": 24.436}, "sites": [["Bi", "2d", "1/3", "2/3", 0.1523], ["Bi", "2d", "1/3", "2/3", 0.4159], ["Ge", "1a", 0, 0, 0], ["Te", "1b", 0, 0, 0.5], ["Te", "2c", 0, 0, 0.2231], ["Te", "2d", "1/3", "2/3", 0.6549], ["Te", "2d", "1/3", "2/3", 0.9329]], "relaxed_in": "r²SCAN+rVV10", "before_relaxation": {"source": "a calculated one from the Materials Project", "space_group": "P-3m1", "cell": {"a": 4.383, "c": 24.914}, "sites": [["Bi", "2d", "1/3", "2/3", 0.1505], ["Bi", "2d", "1/3", "2/3", 0.4173], ["Ge", "1a", 0, 0, 0], ["Te", "1b", 0, 0, 0.5], ["Te", "2c", 0, 0, 0.2199], ["Te", "2d", "1/3", "2/3", 0.652], ["Te", "2d", "1/3", "2/3", 0.9335]]}}, "notes_on_the_results": {"notes": ["The values with spin–orbit coupling rest on a further run, with no atom moved. All the others leave it out. In our tests on four compounds of Pb, formation energies lay 0.12 eV per atom below measured enthalpies on average without the coupling, and 0.03 below with it. Its states at the Fermi level have no value with spin–orbit coupling, since the mesh of k-points doesn't resolve so few.", "Through its 6 Te, Bi1 shares edges with 6 Bi and 3 Ge, and corners with 3 Ge. Through its 6 Te, Bi2 shares edges with 9 Bi, and corners with 3 Bi (Bi–Te–Bi 180°). Through its 6 Te, Ge shares edges with 6 Bi and 6 Ge, and corners with 6 Bi.", "The strongest bonds, judged by their lengths, form layers, and the shortest contact between those is Te–Te at 3.90 Å.", "The relaxed crystal is itself among the listed phases, one from the Materials Project, and the Materials Project or the COD lists a sample in its space group.", "No moments survive from a start with parallel spins.", "The band gap is direct, at A.", "With spin–orbit coupling it has no gap, as the valence and conduction bands touch."]}, "run_times": {"relaxation_and_ground_state": ["r²SCAN+rVV10 single point, 2 runs (12 atoms): 9 s (36 k-points) and 11 s (27 k-points, spin-polarised) on 4 vCPUs (AMD EPYC).", "r²SCAN+rVV10 relaxation (12 atoms, 27 k-points, 7 steps): 22 s on 4 vCPUs (AMD EPYC).", "r²SCAN+rVV10 relaxation, 2 runs (12 atoms): 12 s (144 k-points, 4 steps) and 15 s (98 k-points, 7 steps) on 16 vCPUs (AMD EPYC).", "r²SCAN+rVV10 single point with band energies (12 atoms, 98 k-points, bands at 39 k-points): 8 s on 16 vCPUs (AMD EPYC).", "r²SCAN+rVV10 single point with band energies (12 atoms, 98 k-points, bands at 3 k-points): 15 s on 4 vCPUs (AMD EPYC).", "r²SCAN+rVV10+SOC single point with band energies (12 atoms, 36 k-points, bands at 8 k-points): 11 s on 16 vCPUs (AMD EPYC).", "r²SCAN+rVV10+SOC single point with density of states (12 atoms, 98 k-points, 784-point k-mesh for the density of states): 4.5 min on 16 vCPUs (AMD EPYC).", "Together these used 88 vCPU-minutes."]}}